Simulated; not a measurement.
{"formula": "BaAcFeO4", "space_group": "I4mm", "property": "electric field gradients and quadrupole couplings", "method": {"name": "r²SCAN+U (U = 2.5 eV on Fe)", "program": "dft", "known_error": "In our tests on 74 crystals, none a known magnet or with a U, 83 quadrupole couplings lay typically 10% from the measured ones, but small ones can be far off, and in four salts with nearly degenerate d orbitals Fe's Mössbauer splittings were mostly 1.6 to 3 times too large."}, "notes": ["The gradients are for atoms at rest. Vzz is the tensor's principal value of largest size. A coupling is the size of eQVzz/h, for the isotope's tabulated quadrupole moment Q (Stone, IAEA, INDC(NDS)-0833, 2021). A site's number counts its element's sites in the structure's order.", "We haven't compared a gradient at Ac with measurement, so the known error doesn't cover it.", "The gradients are those of the magnetic state, whose order, uneven filling of the orbitals or slight distortion can give a site a gradient or an asymmetry that the structure's symmetry forbids. Where it makes a site's atoms differ, the largest is given. An NQR line leaves out the hyperfine field of that order, which would split it.", "The values leave out spin–orbit coupling.", "The remaining notes are on the crystal's structure and ground state.", "In our tests on oxides, the gap in r²SCAN with a U missed measured ones by 0.5 eV on average, and was about as often too wide as too narrow.", "r²SCAN+U can choose the wrong magnetic order, or give one to a crystal that really has none."], "values": {"sites": {"Ba": {"Vzz_1e21_V_per_m2": -4.18, "asymmetry": 0.0, "isotope": "137Ba", "quadrupole_coupling_size_MHz": 23.9, "highest_NQR_line_MHz": 11.9}, "Fe": {"Vzz_1e21_V_per_m2": 3.19, "asymmetry": 0.01}, "Ac": {"Vzz_1e21_V_per_m2": -14.7, "asymmetry": 0.0}, "O1": {"Vzz_1e21_V_per_m2": -0.1, "asymmetry": 0.01, "Vzz_axis": "along c (towards a neighbouring Fe)", "isotope": "17O", "quadrupole_coupling_size_MHz": 0.062, "highest_NQR_line_MHz": 0.019}, "O2": {"Vzz_1e21_V_per_m2": 3.02, "asymmetry": 0.0, "Vzz_axis": "along c (towards a neighbouring Fe)", "isotope": "17O", "quadrupole_coupling_size_MHz": 1.87, "highest_NQR_line_MHz": 0.561}, "O3": {"Vzz_1e21_V_per_m2": 4.63, "asymmetry": 0.1, "Vzz_axis": "at right angles to c (towards a neighbouring Fe)", "isotope": "17O", "quadrupole_coupling_size_MHz": 2.87, "highest_NQR_line_MHz": 0.858}}}, "structure": {"cell": {"a": 3.983, "c": 13.205}, "sites": [["Ba", "2a", 0, 0, 0], ["Fe", "2a", 0, 0, 0.3626], ["Ac", "2a", 0, 0, 0.7178], ["O", "2a", 0, 0, 0.196], ["O", "2a", 0, 0, 0.5208], ["O", "4b", 0, 0.5, 0.3486]], "relaxed_in": "r²SCAN+U (U = 2.5 eV on Fe)", "starting_structure": "a calculated one from the Alexandria database"}, "ground_state": {"method": "r²SCAN+U", "program": "dft", "energy_above_hull_meV_per_atom": 0, "magnetic_order": "antiferromagnetic"}, "notes_on_the_results": {"notes": ["By Löwdin's projections, O1's p orbital along the axis of Vzz holds 1.66 electrons, and the two across it 1.65 each on average; O2's p orbital along the axis of Vzz holds 1.64 electrons, and the two across it 1.69 each on average; O3's p orbital along the axis of Vzz holds 1.64 electrons, and the two across it 1.69 each on average. These counts move charge from anions to cations, so they compare only between sites with like neighbours, and to about 0.03 electron. In our tests an imbalance of under 0.2 electron followed the gradient poorly."]}, "run_times": {"this_property": ["r²SCAN+U single point with electric field gradients (14 atoms, 200 k-points, spin-polarised): 10 s on 16 vCPUs (AMD EPYC).", "r²SCAN+U single point (14 atoms, 200 k-points, spin-polarised): 31 s on 16 vCPUs (Intel Xeon).", "Together these used 11 vCPU-minutes."]}}